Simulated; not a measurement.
{"formula": "FrNd(SO4)2", "space_group": "P-3", "property": "refractive index and optical absorption", "method": {"name": "r²SCAN by independent particles, moved to HSE06's gap, without excitons, local fields, phonons or spin–orbit coupling", "program": "our DFT code", "known_error": "We have no test with 4f electrons held in the core, and in our tests on 54 other crystals with direct gaps over 1.2 eV, it missed the refractive index measured below the gap by 3% on average."}, "notes": ["The 4f electrons of Nd are held in the core, so every transition from or to them is missing, and the real crystal can absorb light below these onsets.", "The onsets share the error of HSE06's gap. In our tests on 19 crystals other than halides to which it gave over 6 eV, HSE06 missed the measured gap, mostly an edge of absorption, by 0.65 eV on average, and was usually too narrow.", "The remaining notes are on the crystal's structure and ground state.", "Nearly all the compounds of Fr from which the hull is built are copies of like elements' compounds, so a missing competing phase is likelier than usual.", "Nd is calculated as trivalent, with its 4f electrons held in the core, so their moment and levels are left out. Its PAW file is pslibrary's, regenerated with an added f projector that was set by agreement with VASP.", "The gap in r²SCAN is usually too narrow, but the 4f levels that are left out, above all Pr's and Tb's, can really lie inside a wide gap, and make the real one narrower still.", "The ground state's values with spin–orbit coupling are our DFT code's without it, plus the changes that VASP finds in r²SCAN, since our DFT code can't add it with our PAW files that hold 4f electrons in the core."], "caution": "Some of these results are doubtful; see the notes after them.", "values": {"refractive_index_at_long_wavelengths": 1.56, "electronic_permittivity": 2.43, "refractive_index_at_589_nm": 1.57, "refractive_index_at_589_nm_by_polarisation": {"across c": 1.57, "along c": 1.58}, "birefringence_at_long_wavelengths": 0.016, "birefringence_at_589_nm": 0.016, "abbe_number": 66, "onset_of_direct_absorption_at_1_per_μm_eV": 7.15, "onset_above_band_gap_eV": 0.02, "onset_of_direct_absorption_at_10_per_μm_eV": 7.27, "direct_absorption_at_589_nm_per_μm": 0, "efficiency_of_an_ideal_solar_cell_0.5_μm_thick_by_direct_absorption_percent": 0.0}, "structure": {"cell": {"a": 5.459, "c": 8.984}, "sites": [["Fr", "1a", 0, 0, 0], ["Nd", "1b", 0, 0, 0.5], ["S", "2d", "1/3", "2/3", 0.2814], ["O", "2d", "1/3", "2/3", 0.12], ["O", "6g", 0.1201, 0.3843, 0.3404]], "relaxed_in": "r²SCAN", "starting_structure": "a guess, made by putting other elements into another crystal's structure, with its cell estimated from like compounds, by learned potentials and a fit to DFT's volumes"}, "ground_state": {"method": "r²SCAN", "program": "our DFT code", "energy_above_hull_meV_per_atom": 2, "magnetic_order_without_4f_moments": "none"}, "notes_on_the_results": {"notes": ["Every transition is moved up by 1.12 eV, which makes the least direct gap 7.13 eV, as in HSE06. That is also its band gap.", "The transition across r²SCAN's least direct gap, at Γ, is allowed: its Kane energy 2|p|²/m is 1.16 eV, as a mean over polarisations (1.7 across c and 0.00 along c). That is summed over the 2 transitions within about 0.03 eV of the lowest.", "Some polarisation reaches 1 per μm at 7.13 eV, and at 7.25 eV all of them do, a spread of 0.12 eV. By axis, it is first reached at 7.13 eV across c and 7.25 eV along c.", "Up to 14 eV, the mean ε₂, smoothed by 0.1 eV, has peaks of 1.5 at 7.9 eV, 2.7 at 10.1 eV, 2.9 at 11.5 eV and 2.5 at 13.6 eV.", "Spin–orbit coupling, which is left out, narrows the least direct gap by an estimated 0.06 eV, and may move the onsets by as much."]}, "run_times": {"this_property": ["Our DFT code, HSE06 single point with band energies (12 atoms, 24 k-points, bands at 1 k-point): 86 s on 16 vCPUs (Intel Xeon).", "Our DFT code, r²SCAN single point with independent-particle optics, 2 runs (12 atoms, 81 k-points): 24 s (1 k-point for the optics, 35 empty bands) and 8.4 min (54 empty bands, k·p interpolation between the k-points) on 4 vCPUs (Intel Xeon).", "Together these used 58 vCPU-minutes."]}}